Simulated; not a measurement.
{"formula": "YCBr", "space_group": "C2/m", "property": "optical response and colour of a metal", "method": {"name": "r²SCAN+rVV10", "program": "dft", "known_error": "In our tests on 21 metals, its reflectance near 633 nm missed the measured one by 4 percentage points in the median, but by 19 to 28 in copper, TiN and AuAl₂, and in an earlier test by 38 in VN."}, "notes": ["The spectrum is that of independent particles, without local fields or spin–orbit coupling. The free electrons' damping isn't calculated, but taken as 0.1 eV. The transitions between bands are smeared by 0.1 eV, and their lifetimes, which would smooth peaks and dips, are left out.", "Local fields would change ε most for light polarised perpendicular to its layers.", "The lowest plasmon is taken as the first energy at which ε₁ rises through zero with an ε₂ under 2, or under 5 if that zero is sharp. The strongest peak of energy loss can lie far higher."], "values": {"unscreened_plasma_energy_of_free_electrons_eV": 3.77, "least_unscreened_plasma_energy_over_polarisations_eV": 0.34, "polarisation_of_plasmon_and_onset": "in the direction in which the crystal conducts best", "lowest_plasmon_eV": 2.45, "interband_onset_eV": null, "width_of_clear_window_above_plasmon_eV": 0.08, "reflectance_percent": {"450 nm": 22, "550 nm": 33, "633 nm": 35, "650 nm": 35}, "permittivity_at_633_nm": {"ε1": 1.6, "ε2": 0.48}, "dip_in_reflectance": {"wavelength_nm": 500, "reflectance_percent": 16}, "interband_ε2": {"0.5 eV": 7.0, "0.75 eV": 1.9, "1 eV": 1.0, "1.25 eV": 0.79, "1.5 eV": 0.6, "2 eV": 0.28, "3 eV": 2.0, "5 eV": 1.5}, "colour_CIELAB": {"L*": 63, "a*": 4, "b*": 14, "C*": 15}, "sunlight_absorbed_by_an_opaque_piece_percent": 54, "daylight_through_a_10_nm_film_percent": 83, "width_of_hyperbolic_range_eV": 2.08, "absorption_of_a_small_sphere_in_water_um2_per_um3": {"400 to 700 nm": 22, "700 to 1350 nm": 15}, "mean_interband_ε2_from_800_to_2500_nm": 1.6}, "structure": {"cell": {"a": 6.963, "b": 3.767, "c": 9.948, "beta": 99.73}, "sites": [["Y", "4i", 0.0903, 0, 0.3514], ["C", "4i", 0.4123, 0, 0.4614], ["Br", "4i", 0.2981, 0, 0.8396]], "relaxed_in": "r²SCAN+rVV10", "starting_structure": "a calculated one from the Materials Project"}, "ground_state": {"method": "r²SCAN+rVV10", "program": "dft", "energy_above_hull_meV_per_atom": 0, "magnetic_order": "none"}, "notes_on_the_results": {"notes": ["A reflectance is a flat surface's at normal incidence, and the colour is that of its mirror reflection in daylight. They and ε are means over polarisations. The film is free-standing, and the sunlight is AM1.5G. The sphere is far smaller than the wavelength, and a value for a range is a mean over photon energy. The dip is the lowest clear local minimum from 390 to 750 nm, and its place is only rough.", "The crystal is so anisotropic that the film is calculated from the whole tensor of ε, and not from its mean. The film's value is the daylight that passes through flat grains which are much wider than the wavelength, averaged over all their orientations, for unpolarised light that falls face on. A single crystal 10 nm thick would pass 65 to 92%, depending on its orientation. A film whose grains are far smaller than its thickness would pass 81%, by Bruggeman's effective medium. We haven't tested either model of the grains against a measured film, and grains of a size between them can give a value outside both.", "The free electrons' plasma energy is 3.77 eV (5.2 along a, 3.9 along b and 0.3 perpendicular to the ab plane). The plasmon is given for light polarised in the direction in which the crystal conducts best. With the transitions between bands, the lowest plasmon lies at 2.45 eV, where that polarisation's ε₁ rises through zero and ε₂, with the free electrons' part, is 0.70.", "Up to 8 eV, the mean ε₂ of the transitions between bands has local peaks of 3.5 at 2.8 eV and 5.6 at 4.0 eV. For light polarised in the direction in which the crystal conducts best, the ε₂ of the transitions between bands is already over 1 at 0.3 eV, the lowest energy that is looked at, so no onset is given. But it falls under 1 higher up. Counting only energies below 5 eV, it stays there longest from 3.54 eV, and that stretch ends at 4.90 eV. It stays under 1 from the plasmon up to 2.53 eV, which is a clear window of 0.08 eV, less than the transitions are smeared by.", "At 633 nm, by axis, ε is −4.0 + 0.95i along a, 1.3 + 0.37i along b and 7.4 + 0.11i perpendicular to the ab plane. Depending on the polarisation, the reflectance runs from 1 to 83%, a contrast of 82 points.", "Between 0.5 and 5 eV, a small sphere of it in water absorbs with its most prominent peak at 2.02 eV, where its cross-section for each volume is 83 μm² per μm³ and ε is −3.4 + 0.87i for the polarisation that absorbs most. The sphere's plasmon needs ε₁ near −3.5 and a small ε₂.", "From 0.3 eV, the lowest energy that is looked at, to 2.38 eV the crystal is hyperbolic: ε₁ is negative for one polarisation and positive for another, and in both larger in size than ε₂. The loss matters least at 0.94 eV, where ε is −13 + 2.4i along b and 6.2 + 0.13i perpendicular to the ab plane. Its upper end is set by the negative ε₁, and just beyond it ε is −0.56 + 0.57i along a."]}, "run_times": {"this_property": ["r²SCAN+rVV10 single point with independent-particle optics (6 atoms, 540 k-points, 47 empty bands): 2.1 min on 16 vCPUs (AMD EPYC)."]}}